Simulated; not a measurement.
{"formula": "LaCm2N3", "space_group": "C2/m", "property": "electric field gradients and quadrupole couplings", "method": {"name": "r²SCAN", "program": "dft", "known_error": "In our tests on 74 crystals, none a known magnet or with a U, 83 quadrupole couplings lay typically 10% from the measured ones, but small ones can be far off, and in four salts with nearly degenerate d orbitals Fe's Mössbauer splittings were mostly 1.6 to 3 times too large."}, "notes": ["The gradients are for atoms at rest. Vzz is the tensor's principal value of largest size. A coupling is the size of eQVzz/h, for the isotope's tabulated quadrupole moment Q (Stone, IAEA, INDC(NDS)-0833, 2021). A site's number counts its element's sites in the structure's order.", "Spin–orbit coupling is left out, which can move the gradients at and beside Cm. In our tests it moved some heavy elements' by next to nothing, and Bi's in Bi₂Se₃ by over half.", "The gradients are those of the magnetic state, whose order, uneven filling of the orbitals or slight distortion can give a site a gradient or an asymmetry that the structure's symmetry forbids. Where it makes a site's atoms differ, the largest is given. An NQR line leaves out the hyperfine field of that order, which would split it.", "The remaining notes are on the crystal's structure and ground state.", "Nearly all the compounds of Cm from which the hull is built are copies of like elements' compounds, so a missing competing phase is likelier than usual.", "r²SCAN can choose the wrong magnetic order in a metal."], "caution": "Some of these results are doubtful; see the notes after them.", "structure": {"cell": {"a": 6.275, "b": 10.87, "c": 6.28, "beta": 109.44}, "sites": [["La", "4g", 0, 0.333, 0], ["Cm", "2a", 0, 0, 0], ["Cm", "2d", 0, 0.5, 0.5], ["Cm", "4h", 0, 0.1648, 0.5], ["N", "4i", 0.2387, 0, 0.7414], ["N", "8j", 0.2479, 0.1622, 0.2568]], "relaxed_in": "r²SCAN", "starting_structure": "a guess, made by putting other elements into another crystal's structure, with its cell estimated from like compounds, by learned potentials and a fit to DFT's volumes"}, "values": {"sites": {"La": {"Vzz_1e21_V_per_m2": -2.03, "asymmetry": 0.11, "isotope": "139La", "quadrupole_coupling_size_MHz": 10.1, "highest_NQR_line_MHz": 2.16}, "Cm1": {"Vzz_1e21_V_per_m2": null}, "Cm2": {"Vzz_1e21_V_per_m2": null}, "Cm3": {"Vzz_1e21_V_per_m2": null}, "N1": {"Vzz_1e21_V_per_m2": 0.8, "asymmetry": 0.53, "Vzz_axis": "towards a neighbouring Cm", "isotope": "14N", "quadrupole_coupling_size_MHz": 0.396, "highest_NQR_line_MHz": 0.35}, "N2": {"Vzz_1e21_V_per_m2": 0.84, "asymmetry": 0.34, "Vzz_axis": "towards a neighbouring Cm", "isotope": "14N", "quadrupole_coupling_size_MHz": 0.417, "highest_NQR_line_MHz": 0.348}}}, "ground_state": {"method": "r²SCAN", "program": "dft", "energy_above_hull_meV_per_atom": 22, "magnetic_order": "ferromagnetic"}, "notes_on_the_results": {"notes": ["In 10²¹ V/m², Vzz comes out as −10.9 (asymmetry 0.18) at Cm1, +17.4 (asymmetry 0.40) at Cm2 and +9.62 (asymmetry 0.80) at Cm3. That isn't given as a value, since the f shell may be partly filled, and this calculation can't be relied on for which of its orbitals are filled.", "By Löwdin's projections, N1's p orbital along the axis of Vzz holds 1.37 electrons, and the two across it 1.38 each on average; N2's p orbital along the axis of Vzz holds 1.36 electrons, and the two across it 1.38 each on average. These counts move charge from anions to cations, so they compare only between sites with like neighbours, and to about 0.03 electron. In our tests an imbalance of under 0.2 electron followed the gradient poorly.", "At La, a coarser mesh of k-points may change the gradient by up to a quarter, or by 0.04 × 10²¹ V/m² where it is small.", "The remaining notes are on the crystal's structure and ground state.", "The ground state's bands, in r²SCAN, touch or overlap only slightly, and that functional can close a real gap."]}, "run_times": {"this_property": ["r²SCAN single point with electric field gradients, 2 runs (12 atoms, spin-polarised): 90 s (8×8×8 k-mesh) and 2.2 min (10×10×10 k-mesh) on 16 vCPUs (Intel Xeon).", "r²SCAN single point (12 atoms, 8×8×8 k-mesh, spin-polarised): 37 s on 16 vCPUs (AMD EPYC).", "Together these used 70 vCPU-minutes."]}}